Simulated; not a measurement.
{"formula": "Na4(AsO4)(OH)", "space_group": "Pnma", "property": "lattice thermal conductivity", "of": {"temperature_K": 300}, "method": {"name": "the phonons' Boltzmann equation with three-phonon, four-phonon and isotope scattering, and wave-like tunnelling between branches, on forces from r²SCAN", "program": "The DFT code, phono3py 4.13 and FourPhonon 1.3, with our own scripts for the force constants", "known_error": "In our tests near 300 K, some in PBEsol, crystals that were too anharmonic for this method or had imaginary modes came out at 0.3 to 4 times the measured value."}, "notes": ["The crystal is taken as perfectly ordered, and any mixing of its elements on one kind of site, as in a solid solution, would usually lower the conductivity, and greatly if their masses differ widely.", "An element's sites are numbered in the order in which the structure lists them.", "Wavevectors q are in the reciprocal axes of the conventional cell.", "The remaining notes are on the crystal's structure and ground state.", "The gap in r²SCAN is typically 20 to 30% too narrow, by our tests."], "caution": "Some of these results are doubtful; see the notes after them.", "structure": {"cell": {"a": 8.899, "b": 7.38, "c": 8.23}, "sites": [["Na", "4a", 0, 0, 0], ["Na", "4c", 0.1285, 0.25, 0.2609], ["Na", "8d", 0.1281, 0.5147, 0.6526], ["H", "4c", 0.3353, 0.25, 0.4518], ["As", "4c", 0.3618, 0.25, 0.8516], ["O", "4c", 0.0155, 0.25, 0.5233], ["O", "4c", 0.2073, 0.25, 0.9715], ["O", "4c", 0.3838, 0.25, 0.3472], ["O", "8d", 0.1297, 0.5622, 0.2349]], "relaxed_in": "r²SCAN", "starting_structure": "a calculated one from the Materials Project"}, "values": {"conductivity_W_per_m_K": null}, "ground_state": {"method": "r²SCAN", "program": "dft", "energy_above_hull_meV_per_atom": 0, "magnetic_order": "none"}, "notes_on_the_results": {"notes": ["The conductivity isn't settled, since the calculation gives its phonons a mean width of 15.8% of their frequencies, counting none as over 100%, which is too wide for the method, whose limit is 8%. That width may be the method's error, since the crystal has stiff bonds, with phonons up to 3772 cm⁻¹, and where such bonds swing, as in a molecular ion, this method can overstate four-phonon scattering. Without four-phonon scattering, whose calculated rates are unsure once they are so high, the mean width would be 6.3%. The fitted force constants give no imaginary phonon.", "The solution itself came to 1.04 W/(m K), as a mean over directions. That and the figures below may be far off, and count as no values. In our tests, crystals that were too anharmonic mostly came out at 0.4 to 0.9 times their measured conductivities, but CuI at 4 times. The force constants were fitted to the forces in 36 randomly displaced supercells, with Born charges found by perturbation theory with r²SCAN.", "By direction, the solution came to 0.92 W/(m K) along a, 1.04 along b and 1.18 along c.", "The heat capacity is 2.61 MJ/(m³ K). In displacements as large as classical thermal motion's, the cubic forces are 21% of the harmonic ones. The strongest bonds set that figure, which says little of a loosely held atom. Over all the modes, most of which carry little heat, the phonons' widths are on average 15.8% of their frequencies, and would be 6.3% without four-phonon scattering. Four-phonon collisions make 30% of the scattering of those that carry the heat.", "Half of the heat is carried by phonons below 49 cm⁻¹, and nine tenths below 226, in a spectrum that reaches 3772 and whose widest gap runs from 887 to 3771. Half is carried by free paths of over 5.2 nm, in modes that hold 0.38% of the heat capacity. Half is carried by phonons that are faster than 2.6 km/s, and half by those that live longer than 2.0 ps. These medians follow whichever modes still carry the heat, so more scattering can raise them.", "By frequency, in steps of 50 cm⁻¹ from zero, the shares of the heat are 50, 23, 8, 6, 4, 3 and 2%, with 4% above 350. By branch, counted from the lowest at each wavevector, the first 6 carry 17, 27, 18, 1, 0 and 3%, and the other 126 together 33%.", "These are the 8 modes with the largest shares of the heat on this mesh of 125 wavevectors, each with its number of equivalent wavevectors, its frequency, speed and lifetime, and their joint share: branch 3 at q = (0, 1/5, 0), ×2, 52 cm⁻¹, 5.2 km/s, 2.9 ps, 6.0%; branch 2 at q = (0, 1/5, 0), ×2, 29 cm⁻¹, 3.2 km/s, 7.6 ps, 5.9%; branch 3 at q = (0, 0, 1/5), ×2, 42 cm⁻¹, 4.8 km/s, 3.8 ps, 5.6%; branch 3 at q = (1/5, 0, 0), ×2, 38 cm⁻¹, 4.8 km/s, 3.6 ps, 4.8%; branch 2 at q = (0, 0, 1/5), ×2, 26 cm⁻¹, 3.1 km/s, 7.1 ps, 4.5%; branch 2 at q = (1/5, 1/5, 0), ×4, 36 cm⁻¹, 2.9 km/s, 4.1 ps, 4.1%; branch 1 at q = (1/5, 1/5, 1/5), ×8, 41 cm⁻¹, 2.5 km/s, 2.4 ps, 3.1%; branch 2 at q = (0, 1/5, 1/5), ×4, 37 cm⁻¹, 2.7 km/s, 3.4 ps, 2.9%. The modes nearest Γ also stand for the longer waves that the mesh misses, so their shares, and those of the lowest frequencies, depend on the mesh. The four-phonon rates are sampled at random, so the lifetime and share of a mode that is scattered mostly that way can be far off.", "It would be 19% higher without four-phonon scattering, the same with one isotope of each element, and the same by relaxation times. Tunnelling between modes gives 67% of it, or 0.70 W/(m K), which is left out of the shares of the heat above. Our own correction for the longest sound waves, which phono3py's mesh samples poorly, gives 7% of the conductivity. In grains of 100 nm, whose walls scatter every phonon, it is 1.01 W/(m K), or 97% as much. That includes 0.70 W/(m K) of tunnelling, which was calculated again with the walls' scattering added to the modes' widths. Of the heat in those grains, tunnelling aside, half is carried below 52 cm⁻¹ and nine tenths below 245, and the lowest three branches carry 59%. With tunnelling, the conductivity within such a grain is 0.90 W/(m K) along a, 1.00 along b and 1.15 along c. Tunnelling isn't calculated again for the mean values without four-phonon scattering and with one isotope of each element, but is held at 0.70 W/(m K).", "By the fitted force constants, the lowest optical mode at Γ is 59 cm⁻¹, with 90% of its kinetic energy on Na (77% on Na1 and 12% on Na3); and the lowest mode of the waves that double the cell, at q = (1/2, 0, 0), is 44 cm⁻¹, moving the atoms mostly along c, with 35% of its kinetic energy on Na (18% on Na3 and 12% on Na1), 32% on As and 32% on O (12% on O4). A mode can be low because its atoms are heavy, so these shares needn't show which atom is held most loosely.", "At 300 K its phonons are strongly damped. Heat then also shifts their frequencies, which is left out, and can change the value by a third or more. The widths and the four-phonon share may be too high, and the conductivity too low, since the crystal has stiff bonds, with phonons up to 3772 cm⁻¹, and where such bonds swing, as in a molecular ion, this method can overstate four-phonon scattering. Hydrogen's zero-point motion is large, and its effect on the force constants is left out. In our test, r²SCAN gave LiH 1.5 times its measured conductivity, and NaH 3 times a pressed pellet's.", "A separate calculation of its harmonic spectrum, by frozen waves, found no imaginary mode at its own wavevectors."]}, "run_times": {"this_property": ["Drawing of randomly displaced supercells: 4 s on 4 vCPUs (AMD EPYC).", "r²SCAN single point, 40 runs: from 10 s (176 atoms, 1 k-point) to 67 s (220 atoms, 2 k-points) on 16 vCPUs, summing to 14 min.", "r²SCAN DFPT permittivity and Born charges with their ground state (44 atoms, 3×3×3 k-mesh, further k-points of its own for the field's response): 41 s on 16 vCPUs (Intel Xeon).", "phono3py and FourPhonon, phonon Boltzmann transport with three-phonon scattering and randomly sampled four-phonon processes, after a fit of force constants to given forces (44 atoms, 125 three-phonon q-points): 11 min on 16 vCPUs (AMD EPYC).", "Together these used 6.8 vCPU-hours."]}}